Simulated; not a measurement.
{"formula": "SrSi7N10", "space_group": "Pc", "property": "point defect", "of": {"defect": "C on N's site", "site": ["N", "2a", 0.6319, 0.1298, 0.3006]}, "method": {"name": "r²SCAN supercell at one k-point, searched from several starting structures in PBEsol, corrected for its size, and set against HSE06's band edges", "program": "VASP 6.6.1, with our DFT code for the band edges and the permittivity, and pydefect 0.10.1 for the correction", "known_error": "Twenty-four acceptors' levels were 0.26 eV from measured ones on average, and mostly too deep; formation energies were 0.5 eV off for Schottky and Frenkel pairs, nearly all in halides, and a like calculation of neutral oxygen vacancies was 0.8 eV off."}, "notes": ["The remaining notes are on the crystal's structure and ground state.", "The gap in r²SCAN is typically 20 to 30% too narrow, by our tests."], "values": {"host_band_gap_eV": 5.32, "stable_charges": [3, 2, 1, 0, -1], "transition_levels": [{"charges": "+3/+2", "above_valence_band_eV": 0.77, "below_conduction_band_eV": 4.55}, {"charges": "+2/+1", "above_valence_band_eV": 0.96, "below_conduction_band_eV": 4.36}, {"charges": "+1/0", "above_valence_band_eV": 0.99, "below_conduction_band_eV": 4.33}, {"charges": "0/-1", "above_valence_band_eV": 1.78, "below_conduction_band_eV": 3.55}], "formation_energy_with_fermi_level_at_valence_band_top_eV": {"+3": -0.45, "+2": 0.33, "+1": 1.29, "0": 2.28, "-1": 4.06}, "formation_energy_with_fermi_level_in_mid_gap_eV": 1.4, "growth_for_these_energies": {"favours_the_defect": "most", "chemical_potentials_from_elements_at_0_K_eV": {"C": 0.0, "N": -1.79}, "in_equilibrium_with": ["the phases into which the crystal would decompose, in its place", "elemental C", "solid Si₃N₄ from the Materials Project", "solid SiC from the Materials Project"]}, "unpaired_electrons": {"+3": 0, "+2": 1, "+1": 0, "0": 1, "-1": 0}, "capture_of_a_carrier": {"charge_before": 0, "captures": "electron", "zero_phonon_line_eV": 3.54, "relaxation_energy_eV": 1.21, "mean_phonon_energy_meV": 75, "huang_rhys_factor": 16.1, "classical_barrier_to_nonradiative_capture_eV": 1.13, "emission_peak_if_radiative_eV": 2.34, "emission_width_at_300_K_eV": 0.75}}, "structure": {"cell": {"a": 6.835, "b": 6.729, "c": 9.61, "beta": 106.11}, "sites": [["Sr", "2a", 0.005, 0.0507, 0.0054], ["Si", "2a", 0.1015, 0.3761, 0.3556], ["Si", "2a", 0.2852, 0.3654, 0.6721], ["Si", "2a", 0.4121, 0.0258, 0.3372], ["Si", "2a", 0.467, 0.3708, 0.9773], ["Si", "2a", 0.5972, 0.0267, 0.649], ["Si", "2a", 0.6548, 0.3805, 0.2811], ["Si", "2a", 0.8419, 0.395, 0.5913], ["N", "2a", 0.0635, 0.3821, 0.532], ["N", "2a", 0.2037, 0.156, 0.3335], ["N", "2a", 0.2471, 0.416, 0.8405], ["N", "2a", 0.3827, 0.1317, 0.6879], ["N", "2a", 0.4524, 0.4619, 0.1411], ["N", "2a", 0.5043, 0.1175, 0.9931], ["N", "2a", 0.6319, 0.1298, 0.3006], ["N", "2a", 0.6644, 0.4986, 0.4406], ["N", "2a", 0.7952, 0.1659, 0.6437], ["N", "2a", 0.872, 0.422, 0.2263]], "relaxed_in": "r²SCAN", "starting_structure": "a calculated one from the Materials Project"}, "ground_state": {"method": "r²SCAN", "program": "our DFT code", "energy_above_hull_meV_per_atom": 16, "magnetic_order": "none"}, "notes_on_the_results": {"notes": ["Charges from +3 to −1 were calculated, in a supercell of 72 atoms whose images lie 9.6 Å apart. There, at one mean-value k-point, away from Γ, VASP relaxed 18 defect structures with PBEsol, and then, with r²SCAN, the best at each charge that the defect held. A relaxation stops, often at its first step in the second functional, once it is predicted to gain under 4 meV more in the first or 8 meV in the second, and that gain is counted. One that runs out of steps may have up to 50 meV left. The size correction (after Kumagai and Oba) uses a static permittivity of 9 to 25 by axis. Of three sites it is on the one that is lowest at a charge of −1, by 0.04 and 0.32 eV in PBEsol. Its other charges were started only there, and on another site its levels may differ. Of the ten sites that N has, only three were calculated.", "Aligned by the mean electrostatic potential, HSE06's valence-band top lies 0.64 eV below r²SCAN's, and its conduction-band bottom 0.11 eV above r²SCAN's, whose gap is 4.57 eV with the supercell's settings. Unless it is said below, a deep level stays put while those edges move, so its depth changes by that edge's shift.", "At a charge of −1, it has 3 Si at 1.74 to 1.81 Å, where N had 3 Si at 1.71 to 1.78 Å. At a charge of 0, with one unpaired electron and 65% of the atoms' spin on one C, it has 3 Si at 1.78 to 1.84 Å, where N had 3 Si at 1.71 to 1.78 Å. At a charge of +1, it has 1 N at 1.66 Å and 2 Si at 1.85 to 1.88 Å, where N had 3 Si at 1.71 to 1.78 Å (of which 1 Si is now 2.14 Å away), and lies 0.6 Å off the site, and one N atom has moved 1.0 Å towards the defect's site. At a charge of +2, with one unpaired electron and 71% of the atoms' spin on one C and one N, it has 1 N at 1.46 Å and 2 Si at 1.87 Å, where N had 3 Si at 1.71 to 1.78 Å (of which 1 Si is now 2.79 Å away), and lies 0.9 Å off the site, and one N atom has moved 1.0 Å towards the defect's site. At a charge of +3, it has 1 N at 1.34 Å and 1 Si at 1.90 Å, where N had 3 Si at 1.71 to 1.78 Å (of which 2 Si are now 1.92 to 3.16 Å away), and lies 1.0 Å off the site, and one N atom has moved 1.1 Å towards the defect's site.", "These energies put the crystal 16 meV per atom above its competing phases of other formulas, which is within the functional's error, so it is taken as level with them, which narrows the chemical potentials' range or fixes them.", "At a charge of 0 the defect can capture an electron from the conduction-band bottom, which frees 3.54 eV. The atoms then move, by 3.8 amu^½ Å in mass-weighted distance, and give 1.21 eV to phonons, so the emission peaks at 2.34 eV. Of that relaxation, 0.37 eV is the correction for the cell's size, mostly for the ions' polarisation beyond it. The motion and its forces are only those within the cell. By the forces that set off that motion, the phonons' mean energy is 75 meV, and so the Huang–Rhys factor is 16. That makes the band 0.71 eV wide at half its height in the cold, and 0.75 eV at 300 K. The two states' parabolas cross 1.1 eV up, which is the classical barrier to capture without light. Any error in HSE06's gap passes into these energies. Stiff modes rule the phonons' mean energy, so the Huang–Rhys factor is a lower bound. The electron is taken from its band's edge, though by this method it first traps itself in this crystal, by perhaps 0.70 eV, which would lower the zero-phonon line by as much. In our tests in GaN, this method's emission peaks were 0.15 to 0.9 eV too low.", "N₂ is taken as no richer than at 1000 K and 1 bar, and all else is at 0 K. With the Fermi level less than 0.15 eV above the valence-band top, or less than 1.26 eV below the conduction-band bottom, its energy is below zero, so it would form until it had pushed the Fermi level back.", "The charges +2 and +1 are stable by 0.09 eV at most, which is within this method's error, so they may not all be stable. Only the nearest neighbours are listed, so longer bonds may be left out. HSE06 often makes so wide a gap too narrow, by a few tenths of an eV or, in the widest, by over 2 eV, so levels may lie further from one edge or both than is given, and one just inside the true gap may be missed. The edges' error also passes into the formation energies of charged states, and of those with a shallow or localised carrier."]}, "run_times": {"this_property": ["Our DFT code, r²SCAN single point (36 atoms, 24 k-points): 22 s on 4 vCPUs (AMD EPYC).", "Our DFT code, HSE06 single point with band energies (36 atoms, 12 k-points, bands at 1 k-point): 1.8 min on 16 vCPUs (AMD EPYC).", "Our DFT code, r²SCAN single point with band energies (36 atoms, 48 k-points, bands at 4 k-points): 13 s on 16 vCPUs (AMD EPYC).", "Our DFT code, r²SCAN DFPT Γ-point phonons, permittivity and Born charges with their ground state (36 atoms, 24 k-points, further k-points of its own for the field's response): 1.7 min on 16 vCPUs (AMD EPYC).", "pydefect, finite-size charge corrections, 21 runs: 2 to 3 s each on 4 vCPUs (AMD EPYC), summing to 58 s.", "Its runs, timed or not, include those on the perfect crystal, and any on an element, but not those behind its hull of competing phases."]}}